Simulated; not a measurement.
{"series": "Crystals of Cu4 with 4 ligands bound by 1 N to 2 metal atoms", "what_changes": "the ligands, or the crystal's form", "about": "These values are gathered from the members' own records, and the series may have further members that aren't given here. A pair of members is compared in the methods that have both. The methods disagree on it if two put it in opposite orders, each by more than any stated margin, and it's otherwise too close to tell if one is within that margin. Signs are counted likewise. A percentage is null where the mean size is within the margin. Agreement between methods doesn't show that they're right.", "quantities": [{"quantity": "the static energy of sublimation, in kJ/mol", "methods_and_checks": ["Plane-wave PAW DFT in VASP 6.6.1, at 520 eV, without spin–orbit coupling. rev-vdW-DF2 relaxed the crystal, with its cell and in its starting symmetry unless a mode at Γ proved clearly unstable, and the free molecule. r²SCAN-D4, r²SCAN+rVV10 and, in all but the dearest crystals, PBE0-D4 are single points on those structures. The compound is taken to stay this crystal and to evaporate whole: melting, other crystal forms, the loss of a ligand and decomposition weren't calculated, so a value doesn't show that it can be sublimed. In a check against measurements, rev-vdW-DF2 met our marks for enthalpies and temperatures, but missed our mark for changes between like compounds. They're mostly halides, carbonyls, cyclopentadienyls and β-diketonates, with no amide or alkoxide. Some vibrations, single points and gases' shapes were redone after its first scores. On 69 measured crystals the enthalpy's mean error was 13% in rev-vdW-DF2, 13% in r²SCAN-D4, 19% in r²SCAN+rVV10 and 11% in PBE0-D4, with biases of +8%, +3%, +17% and +3%. Part of that is the measurements', as two of one compound differ by 13% on average, in the 39 that have several. In rev-vdW-DF2 the change between 92 like pairs was off by 14 kJ/mol (81% of its mean size), with the right sign in 40 of the 53 changes of 10 kJ/mol or more. On 29, the kelvins at which a measured pressure is reached were off by 8%, 12%, 8% and 12%, in that order of methods, and the pressures by a mean 1.0, 1.6, 1.0 and 1.7 powers of ten. For the 16 metal-organics, hypothetical packings included, log10 of the calculated pressure over the measured one averaged +1.2, +1.9, +0.1 and +2.4, and 9 M(acac)3's entropies of sublimation were 12 to 20% too high, which r²SCAN+rVV10's high enthalpies offset. Hypothetical packings were off by 24% in 25 enthalpies and 15% in 6 temperatures, in rev-vdW-DF2. The worst temperature, ZrBr4's, was off by -44%."], "members": [{"member": "Cu4(hmds)2(C7H16N3)2 (hmds is C[Si](C)(C)[N-][Si](C)(C)C; C7H16N3 is CCN(CC)C(=[N-])N(C)C) in Pc, COD 4301739", "rev-vdW-DF2": 191.0, "r²SCAN-D4": 172.0, "r²SCAN+rVV10": 198.1, "PBE0-D4": 164.8}, {"member": "Cu4(hmds)4 (hmds is C[Si](C)(C)[N-][Si](C)(C)C) in P2/c, COD 4322904", "rev-vdW-DF2": 185.1, "r²SCAN-D4": 164.9, "r²SCAN+rVV10": 187.3, "PBE0-D4": 158.1}, {"member": "Cu4(C9H18N3)2(hmds)2 (C9H18N3 is CCN(CC)C(=[N-])N1CCCC1; hmds is C[Si](C)(C)[N-][Si](C)(C)C) in P-1, COD 4301742", "rev-vdW-DF2": 227.9, "r²SCAN-D4": 200.7, "r²SCAN+rVV10": 230.8, "PBE0-D4": 195.2}], "agreement": {"margin": 2.0, "all methods": {"on_each_member's_sign": {"agree": 3, "disagree": 0}, "on_each_pair's_order": {"agree": 3, "disagree": 0}}, "r²SCAN-D4 against rev-vdW-DF2": {"on_each_member's_sign": {"agree": 3, "disagree": 0}, "on_each_pair's_order": {"agree": 3, "disagree": 0}, "mean_difference": -22.1, "mean_absolute_difference_as_percent_of_the_mean_size": 11.0, "mean_absolute_difference_in_changes_between_members_as_percent_of_their_mean_size": 19.2}, "r²SCAN+rVV10 against rev-vdW-DF2": {"on_each_member's_sign": {"agree": 3, "disagree": 0}, "on_each_pair's_order": {"agree": 3, "disagree": 0}, "mean_difference": 4.07, "mean_absolute_difference_as_percent_of_the_mean_size": 2.0, "mean_absolute_difference_in_changes_between_members_as_percent_of_their_mean_size": 11.4}, "PBE0-D4 against rev-vdW-DF2": {"on_each_member's_sign": {"agree": 3, "disagree": 0}, "on_each_pair's_order": {"agree": 3, "disagree": 0}, "mean_difference": -28.6, "mean_absolute_difference_as_percent_of_the_mean_size": 14.2, "mean_absolute_difference_in_changes_between_members_as_percent_of_their_mean_size": 15.2}}}]}